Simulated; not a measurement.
{"formula": "Sr2HfZrO6", "space_group": "Fm-3m", "property": "dielectric response", "method": {"name": "r²SCAN perturbation theory, at 0 K", "program": "dft"}, "notes": ["The indices and the reflectance, at normal incidence, hold well below the gap and above the vibrations, and the polarisability is by Clausius and Mossotti's relation.", "Tensors have x along a and y in the plane of a and b, and a Born tensor is that of the atom at its site's listed position, with a row for each direction of the field.", "The listed frequencies are harmonic, at Γ and transverse, with each degenerate set given once, and a negative one is imaginary. Stability away from Γ wasn't calculated.", "The values leave out spin–orbit coupling.", "The remaining notes are on the crystal's structure and ground state.", "The gap in r²SCAN is typically 20 to 30% too narrow, by our tests."], "structure": {"cell": {"a": 8.265}, "sites": [["Sr", "8c", 0.25, 0.25, 0.25], ["Hf", "4a", 0, 0, 0], ["Zr", "4b", 0.5, 0.5, 0.5], ["O", "24e", 0.2491, 0, 0]], "relaxed_in": "r²SCAN", "starting_structure": "a calculated one from the Materials Project"}, "values": {"static_permittivity": null, "electronic_permittivity": 4.14, "ionic_permittivity": null, "refractive_index": 2.03, "principal_refractive_indices": [2.034, 2.034, 2.034], "birefringence": 0.0, "reflectance_below_the_gap": 0.116, "electronic_polarisability_Å3_per_formula_unit": 17.2, "static_permittivity_tensor": null, "electronic_permittivity_tensor": [[4.14, 0, 0], [0, 4.14, 0], [0, 0, 4.14]], "born_charges_e": [{"site": "Sr", "mean": 2.54}, {"site": "Hf", "mean": 5.78}, {"site": "Zr", "mean": 5.81}, {"site": "O", "mean": -2.78, "tensor": [[-4.65, 0, 0], [0, -1.84, 0], [0, 0, -1.84]]}], "infrared_active_frequencies_cm-1": [-45, 191, 286, 578], "permittivity_that_each_adds": null, "other_optical_frequencies_cm-1": [-174, 74, 137, 376, 623, 867], "highest_polar_longitudinal_frequency_cm-1": 762}, "ground_state": {"method": "r²SCAN", "program": "dft", "energy_above_hull_meV_per_atom": 45, "magnetic_order": "none"}, "notes_on_the_results": {"notes": ["The static permittivity is too unsure to count as a result. A vibration at Γ is imaginary, at 174i cm⁻¹, so in r²SCAN the crystal would distort, unless zero-point motion or heat holds it. The ions' response holds only at a minimum. Moving the atoms along the vibration at 174i cm⁻¹ would lower the space group to I4/m, R-3 or C2/m, or further, depending on how its components are combined. From the electrons and the real vibrations alone, the static permittivity would be 17.3. That leaves out a polar vibration that came out imaginary or at zero, so a real crystal's value may be far higher for a field along that vibration's dipole.", "The lowest optical vibration's kinetic energy is 100% O, and the highest one's 100% O.", "The structure's symmetry forbids piezoelectricity.", "The remaining notes are on the crystal's structure and ground state.", "Another structure of this formula, one from our own calculations in space group P2_1/c, lies 45 meV per atom below the crystal."], "on_the_method": {"known_error": "In our tests against measurements, in r²SCAN, electronic permittivities under 5, in transition metals' compounds, were typically 10% off (4 crystals)."}}, "run_times": {"this_property": ["r²SCAN DFPT Γ-point phonons, permittivity and Born charges with their ground state (10 atoms, 4×4×4 k-mesh, further k-points of its own for the field's response): 67 s on 4 vCPUs (Intel Xeon)."]}}